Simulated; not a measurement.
{"material": "MoIr on c-BN(001)", "family": "contacts to nitride semiconductors", "design": {"semiconductor": "c-BN", "face": "(001)", "contact": "MoIr"}, "name": "MoIr on c-BN(001)", "semiconductor": "c-BN", "semiconductor_face": "(001)", "contact": "MoIr", "contact_structure": "relaxed from COD 1523679", "contact_space_group": "Pmma", "spin": "none, so any magnetic order is left out", "terminating_element": null, "segregated_element": null, "method": "Periodic cells of alternating semiconductor and contact, each with two interfaces and its own orientation of the contact, which takes the strain. The learned potential PET-MAD chose each cell's endings and arrangement. Our DFT code then relaxed all but the semiconductor's middle in r²SCAN (PAW, 480 eV). A barrier joins r²SCAN's Fermi level to the bulk's HSE06 band edges through the electrostatic potential in that middle, with spin–orbit coupling in the valence edge. It and the interface energy are means of the cell's two interfaces. The interface energy is against the bulk semiconductor and the strained contact, whose strain energy is the learned potential's, at the chemical potentials given, which are in the middle of any range that is left free, and against the pure element for any added atoms. That with no reservoir has each cell at the potentials that favour it least, of those that the two crystals allow. A relaxation has settled once its forces are under 0.12 eV/Å and the next step promises under 0.03 eV, or once they are under 0.35 eV/Å and two steps have gained under 0.03 eV.", "check_against_measurements": {"summary": "This method failed its comparison with measurements on such contacts. Against published electron barriers of 13 contacts on GaN and AlN, it was 1.16 eV off (root mean square), though studies of n-type and p-type layers differ by more than that among themselves. Within one study, the difference between two contacts was 1.00 eV off, which is worse than the 0.42 eV of predicting none. AlGaN₂, BN, most compounds and interface energies are unchecked. That comparison came before the search was made to favour stoichiometric faces, and a rerun of most of its cases was still worse than predicting none. The calculated gaps of GaN and AlN are 3.15 and 5.61 eV, against a measured 3.43 (Liu et al., MRS Proceedings) and 6.02 (Physical Review B 82, 075208, 2010). So these values are this method's, and aren't known to be a real contact's.", "properties": {}}, "notes": ["with one cell, the barrier is that of the arrangement found, and another search could give a different one", "every interface is clean and at 0 K; the search lets the outer 3 to 4 Å of each crystal mix, which for a reactive metal can take up most or all of the contact, as that may be only 11 Å thick", "the search is short and can miss the lowest arrangement, and the barriers have no image lowering or band bending", "the k-mesh is shifted to leave out the zone's centre, so states at a band's very edge aren't sampled; a negative barrier means that the Fermi level lies in the band, and its size is rough", "VASP supplied the band edges' small steps from the k-mesh to the true extrema, and the spin–orbit shift", "in choosing the cells, any more or less N than a stoichiometric face has was priced at whichever end of the semiconductor's range of chemical potentials favours it least"], "electron_barrier_eV": 3.78, "hole_barrier_eV": 2.01, "hse06_band_gap_eV": 5.78, "interface_energy_J_per_m2": 4.01, "interface_energy_with_no_reservoir_J_per_m2": 4.01, "values_are": "means over the cells", "cells_without_a_result": 0, "barrier_standard_error_eV": 0.27, "barrier_standard_error_is": "from the 0.27 eV by which such a contact's cells usually scatter", "chemical_potentials_against_the_elements_eV": {"B": -1.32, "N": -1.32, "Mo": -0.34, "Ir": -0.34}, "cells": [{"contact_face": "(110)", "contact_strains_percent": [6.1, -2.1], "area_angstrom2": 26.1, "formula": "B34Ir11Mo11N34", "electron_barrier_eV": 3.78, "hole_barrier_eV": 2.01, "interface_energy_J_per_m2": 4.01, "rough_electron_barriers_at_the_semiconductors_upper_and_lower_faces_from_the_field_in_its_middle_eV": [3.89, 3.66], "k_mesh": [6, 6, 1], "largest_force_eV_per_angstrom": 0.298, "relaxation_settled": true, "thickest_mixed_layer_angstrom": 0.0, "contact_atoms": 22, "contact_atoms_over_3.6_angstrom_from_the_semiconductors": 14, "structure_from_the_learned_potential": {"lattice_angstrom": [[5.11, 0.0, 0.0], [0.0, 5.11, 0.0], [-2.467, 2.01, 28.565]], "species": ["Mo", "Ir", "Mo", "Ir", "Mo", "Ir", "B", "B", "N", "N", "N", "N", "B", "B", "B", "B", "N", "N", "N", "N", "B", "B", "B", "B", "N", "N", "N", "N", "B", "B", "B", "B", "N", "N", "N", "N", "B", "B", "B", "B", "N", "N", "N", "N", "B", "B", "B", "B", "N", "N", "N", "N", "B", "B", "B", "B", "N", "N", "N", "N", "B", "B", "B", "B", "N", "N", "N", "N", "B", "B", "B", "B", "N", "N", "Ir", "Mo", "Mo", "Ir", "Mo", "Ir", "Mo", "Ir", "Mo", "Ir", "Mo", "Ir", "Mo", "Ir", "Mo", "Ir"], "cartesian_positions_angstrom": [[0.48, 4.04, -10.356], [4.73, 1.436, -10.275], [2.183, 0.724, -9.182], [2.966, 3.241, -9.113], [0.305, 2.518, -7.945], [4.768, 5.087, -7.903], [2.49, 2.586, -7.154], [2.763, 5.079, -7.113], [5.112, 1.287, -6.325], [5.089, 3.804, -6.314], [2.568, 1.286, -6.314], [2.549, 3.838, -6.269], [1.263, 1.263, -5.431], [1.247, 3.85, -5.418], [3.865, 1.293, -5.414], [3.857, 3.811, -5.397], [1.267, 2.553, -4.52], [3.841, 0.002, -4.511], [1.274, 0.004, -4.509], [3.835, 2.55, -4.497], [2.552, 2.553, -3.608], [2.558, 0.002, -3.609], [5.113, 2.553, -3.604], [5.112, 0.003, -3.605], [2.555, 3.832, -2.71], [2.555, 1.278, -2.71], [5.11, 3.832, -2.71], [5.11, 1.278, -2.71], [3.832, 1.278, -1.807], [3.832, 3.832, -1.807], [1.278, 1.278, -1.807], [1.278, 3.832, -1.807], [3.832, 2.555, -0.903], [3.832, 5.11, -0.903], [1.278, 2.555, -0.903], [1.278, 5.11, -0.903], [0.0, 0.0, 0.0], [0.0, 2.555, 0.0], [2.555, 0.0, 0.0], [2.555, 2.555, 0.0], [0.0, 1.278, 0.903], [0.0, 3.832, 0.903], [2.555, 1.278, 0.903], [2.555, 3.832, 0.903], [1.278, 3.832, 1.807], [1.278, 1.278, 1.807], [3.832, 3.832, 1.807], [3.832, 1.278, 1.807], [1.278, 5.11, 2.71], [1.278, 2.555, 2.71], [3.832, 5.11, 2.71], [3.832, 2.555, 2.71], [2.557, 2.554, 3.607], [2.557, -0.001, 3.608], [-0.001, 2.556, 3.61], [-0.0, 0.001, 3.61], [2.561, 1.276, 4.508], [2.554, 3.829, 4.508], [-0.001, 3.832, 4.514], [5.108, 1.281, 4.513], [1.284, 1.278, 5.394], [1.279, 3.832, 5.407], [3.828, 3.829, 5.408], [3.832, 1.278, 5.417], [1.279, 0.021, 6.295], [1.292, 2.534, 6.306], [3.822, 5.092, 6.314], [3.831, 2.568, 6.326], [2.536, 0.017, 7.18], [2.547, 2.57, 7.205], [0.002, 5.094, 7.246], [0.028, 2.534, 7.252], [0.174, 3.808, 8.074], [4.993, 1.249, 8.087], [2.155, 3.932, 8.926], [3.119, 1.344, 9.102], [4.726, 3.481, 10.02], [0.49, 0.896, 10.078], [3.069, 0.002, 11.305], [2.29, 2.589, 11.285], [4.769, 1.917, 12.432], [0.495, 4.472, 12.383], [3.095, 3.746, 13.618], [2.272, 1.188, 13.614], [4.798, 0.493, 14.739], [0.506, 3.046, 14.747], [3.099, 2.313, 15.931], [2.277, 4.874, 15.94], [4.792, 4.187, 17.056], [0.507, 1.613, 17.1]]}, "structure_relaxed_in_r2scan": {"lattice_angstrom": [[5.11, 0.0, 0.0], [0.0, 5.11, 0.0], [-2.447, 1.885, 28.542]], "species": ["Mo", "Ir", "Mo", "Ir", "Mo", "Ir", "B", "B", "N", "N", "N", "N", "B", "B", "B", "B", "N", "N", "N", "N", "B", "B", "B", "B", "N", "N", "N", "N", "B", "B", "B", "B", "N", "N", "N", "N", "B", "B", "B", "B", "N", "N", "N", "N", "B", "B", "B", "B", "N", "N", "N", "N", "B", "B", "B", "B", "N", "N", "N", "N", "B", "B", "B", "B", "N", "N", "N", "N", "B", "B", "B", "B", "N", "N", "Ir", "Mo", "Mo", "Ir", "Mo", "Ir", "Mo", "Ir", "Mo", "Ir", "Mo", "Ir", "Mo", "Ir", "Mo", "Ir"], "cartesian_positions_angstrom": [[0.411, 4.097, -10.346], [4.703, 1.511, -10.268], [2.141, 0.902, -9.216], [2.941, 3.392, -9.098], [0.214, 2.499, -7.929], [4.829, 5.093, -7.902], [2.466, 2.579, -7.166], [2.763, 5.059, -7.141], [5.11, 1.286, -6.312], [5.094, 3.814, -6.313], [2.562, 1.269, -6.332], [2.555, 3.827, -6.28], [1.263, 1.26, -5.433], [1.25, 3.85, -5.424], [3.857, 1.286, -5.418], [3.857, 3.812, -5.406], [1.268, 2.552, -4.525], [3.84, -0.0, -4.514], [1.276, 0.005, -4.513], [3.836, 2.546, -4.506], [2.55, 2.555, -3.614], [2.556, -0.001, -3.614], [5.112, 2.552, -3.607], [5.112, 0.001, -3.608], [2.555, 3.832, -2.71], [2.555, 1.278, -2.71], [5.11, 3.832, -2.71], [5.11, 1.278, -2.71], [3.832, 1.278, -1.807], [3.832, 3.832, -1.807], [1.278, 1.278, -1.807], [1.278, 3.832, -1.807], [3.832, 2.555, -0.903], [3.832, 5.11, -0.903], [1.278, 2.555, -0.903], [1.278, 5.11, -0.903], [0.0, 0.0, 0.0], [0.0, 2.555, 0.0], [2.555, 0.0, 0.0], [2.555, 2.555, 0.0], [0.0, 1.278, 0.903], [0.0, 3.832, 0.903], [2.555, 1.278, 0.903], [2.555, 3.832, 0.903], [1.278, 3.832, 1.807], [1.278, 1.278, 1.807], [3.832, 3.832, 1.807], [3.832, 1.278, 1.807], [1.278, 5.11, 2.71], [1.278, 2.555, 2.71], [3.832, 5.11, 2.71], [3.832, 2.555, 2.71], [2.556, 2.555, 3.614], [2.556, -0.006, 3.615], [-0.001, 2.562, 3.618], [0.0, 0.001, 3.617], [2.561, 1.276, 4.51], [2.551, 3.828, 4.519], [0.0, 3.837, 4.521], [5.114, 1.282, 4.512], [1.28, 1.278, 5.405], [1.278, 3.834, 5.431], [3.827, 3.832, 5.421], [3.842, 1.277, 5.422], [1.282, 0.027, 6.312], [1.288, 2.53, 6.323], [3.828, 5.093, 6.327], [3.831, 2.572, 6.335], [2.543, 0.1, 7.179], [2.549, 2.483, 7.195], [0.006, 5.093, 7.265], [0.024, 2.537, 7.276], [0.196, 3.816, 8.107], [4.947, 1.252, 8.119], [2.161, 3.975, 8.975], [3.088, 1.364, 9.093], [4.702, 3.538, 10.047], [0.48, 0.911, 10.092], [3.042, 0.025, 11.327], [2.288, 2.591, 11.299], [4.733, 1.943, 12.435], [0.477, 4.491, 12.396], [3.041, 3.76, 13.62], [2.258, 1.209, 13.635], [4.768, 0.524, 14.734], [0.458, 3.061, 14.746], [3.087, 2.291, 15.932], [2.235, 4.865, 15.942], [4.778, 4.177, 17.084], [0.459, 1.62, 17.079]]}}], "run_times": ["structure search with the learned potential PET-MAD, 3 runs (90 to 208 atoms): 613 to 1,294 s each on 16 vCPUs (AMD EPYC).", "r²SCAN relaxation in our DFT code (90 atoms): 103 s on 16 vCPUs (AMD EPYC).", "r²SCAN single point in our DFT code (90 atoms): 219 s on 16 vCPUs (AMD EPYC)."]}